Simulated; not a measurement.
{"formula": "Sb2S3", "space_group": "Pnma", "property": "the band gap in LAK, TASK, mTASK or HLE17, semilocal stand-ins for a hybrid", "method": {"name": "a meta-GGA made for gaps, starting from the crystal as relaxed in r²SCAN+rVV10", "program": "VASP 6.6.1", "settings": {"functional": "TASK"}, "run_in": "TASK", "in_general": "Each meta-GGA is self-consistent on the ground state's structure and magnetic order, without spin–orbit coupling. In our tests against measured gaps, mean errors for s–p semiconductors and wide-gap insulators were: TASK +0.1 and −0.5 eV, mTASK +0.4 and +0.5, LAK −0.2 and −2.4, HLE17 −0.3 and −1.7, and r²SCAN −0.6 and −2.5. All were low for oxides with empty d shells, and TASK averaged −0.7 in oxides and fluorides. VASP gives the levels, and our own scripts find the band edges. Any check in GPAW calls Libxc through a wrapper of our own for LAK and HLE17, and makes some of its PAW files afresh."}, "structure": {"cell": {"a": 11.479, "b": 3.842, "c": 11.214}, "sites": [["Sb", "4c", 0.0289, 0.25, 0.1732], ["Sb", "4c", 0.3526, 0.25, 0.965], ["S", "4c", 0.0496, 0.25, 0.6223], ["S", "4c", 0.2046, 0.25, 0.3091], ["S", "4c", 0.376, 0.25, 0.5608]], "relaxed_in": "r²SCAN+rVV10", "starting_structure": "a measured one from the Crystallography Open Database"}, "values": {"band_gap_in_TASK_in_eV": 1.97, "excess_of_the_least_direct_gap_over_the_band_gap_in_TASK_in_eV": 0.13}, "notes_on_the_results": {"notes": ["Band gap in TASK, by VASP, on the structure that r²SCAN+rVV10 gave: 1.97 eV, indirect, from Γ to a point near k = (0.14, 0, 0.4). At their nearest, the two edges' k-points lie 0.24 Å⁻¹ apart. The least direct gap is 2.10 eV, at a point near k = (0.2, 0, 0.3). Here k is in the reciprocal axes of the conventional cell.", "Band gap in r²SCAN+rVV10 itself, by our DFT code in the ground state: 1.47 eV, indirect, from Γ to the zone-boundary point k = (0, 0, 0.5)."]}, "run_times": {"this_calculation": ["VASP, TASK ground state and band-edge search (20 atoms, 20 k-points): 12 min on 16 vCPUs (AMD EPYC)."]}}